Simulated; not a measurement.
{"formula": "LaCoAl5", "space_group": "P4/mmm", "property": "plasma frequency and Fermi velocity", "method": {"name": "r²SCAN", "program": "The DFT code and BoltzTraP2 26.3.1", "known_error": "In our tests on 28 metals, its plasma frequencies missed the measured ones by 13% in the median and were mostly too high, most of all in the magnets Fe and FeSn, at 1.7 and 2.6 times the measured."}, "notes": ["BoltzTraP2 interpolated the bands from 160 irreducible k-points. The sums over the Fermi surface are at 300 K, without spin–orbit coupling. The plasma frequency is Drude's, unscreened. All electrons are taken to have one mean free path λ, which isn't calculated. Correlations that make electrons heavier are left out.", "The remaining notes are on the crystal's structure and ground state.", "r²SCAN puts the magnetic metals Cr, Fe and Co too low in energy beside many of their compounds, so one that has been made can seem unstable, most of all where that element is among its competing phases."], "structure": {"cell": {"a": 4.279, "c": 7.056}, "sites": [["La", "1a", 0, 0, 0], ["Co", "1b", 0, 0, 0.5], ["Al", "1c", 0.5, 0.5, 0], ["Al", "4i", 0, 0.5, 0.3187]], "relaxed_in": "r²SCAN", "starting_structure": "a calculated one from the Alexandria database"}, "values": {"plasma_frequency_eV": 4.37, "rms_fermi_velocity_1e5_m_per_s": 7.18, "resistivity_times_mean_free_path_1e-16_ohm_m2": 19.0, "lowest_plasma_frequency_eV": 2.44, "highest_plasma_frequency_eV": 5.07, "resistivity_times_mean_free_path_along_best_axis_1e-16_ohm_m2": 14.2, "resistivity_times_mean_free_path_along_worst_axis_1e-16_ohm_m2": 56.8}, "ground_state": {"method": "r²SCAN", "program": "dft", "energy_above_hull_meV_per_atom": 120, "magnetic_order": "none"}, "notes_on_the_results": {"notes": ["The plasma frequency is 5.07 eV in the ab plane and 2.44 along c, with a root mean square of 4.37. On their own k-mesh, these sums have 0.26 states per eV and atom at the Fermi level.", "The resistivity times λ is 14.2 × 10⁻¹⁶ Ω m² in the ab plane and 56.8 along c, with a harmonic mean of 19.0."]}, "run_times": {"this_property": ["r²SCAN single point with band energies, 2 runs (7 atoms, 384 k-points): 7 s (bands at 72 k-points) and 8 s (bands at 160 k-points) on 4 vCPUs (AMD EPYC).", "r²SCAN single point with band energies (7 atoms, 384 k-points, bands at 320 k-points): 13 s on 16 vCPUs (Intel Xeon).", "BoltzTraP2, band interpolation and Boltzmann transport, 2 runs (7 atoms, 5 bands): 5 s (72 irreducible k-points) and 5 s (160 irreducible k-points) on 4 vCPUs (AMD EPYC).", "Together these used 5.1 vCPU-minutes."]}}